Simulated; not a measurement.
{"formula": "Hf2NiSi2", "space_group": "C2/m", "property": "optical response and colour of a metal", "method": {"name": "r²SCAN", "program": "dft", "known_error": "In our tests on 21 metals, its reflectance near 633 nm missed the measured one by 4 percentage points in the median, but by 19 to 28 in copper, TiN and AuAl₂, and in an earlier test by 38 in VN."}, "notes": ["The spectrum is that of independent particles, without local fields or spin–orbit coupling. The free electrons' damping isn't calculated, but taken as 0.1 eV. The transitions between bands are smeared by 0.1 eV, and their lifetimes, which would smooth peaks and dips, are left out.", "A reflectance is a flat surface's at normal incidence, and the colour is that of its mirror reflection in daylight. They and ε are means over polarisations. The film is free-standing and has that mean ε, and the sunlight is AM1.5G. The sphere is far smaller than the wavelength, and a value for a range is a mean over photon energy.", "The lowest plasmon is taken as the first energy at which ε₁ rises through zero with an ε₂ under 2, or under 5 if that zero is sharp. The strongest peak of energy loss can lie far higher. Over 8 eV ε₁ often grazes zero, so the plasmon can be many eV wide, and another zero could have counted. Its energy hasn't been tested against measurement."], "structure": {"cell": {"a": 9.665, "b": 3.855, "c": 9.386, "beta": 117.85}, "sites": [["Hf", "4i", 0.0028, 0, 0.1761], ["Hf", "4i", 0.1894, 0, 0.6026], ["Ni", "4i", 0.2811, 0, 0.1478], ["Si", "4i", 0.3542, 0, 0.9358], ["Si", "4i", 0.4809, 0, 0.6184]], "relaxed_in": "r²SCAN", "starting_structure": "a calculated one, made by putting other elements into a structure from the Materials Project or the Crystallography Open Database and relaxing it with the learned potential PET-OMat"}, "values": {"unscreened_plasma_energy_of_free_electrons_eV": 3.05, "least_unscreened_plasma_energy_over_polarisations_eV": 2.75, "polarisation_of_plasmon_and_onset": "in the direction in which the crystal conducts best", "lowest_plasmon_eV": 19.32, "interband_onset_eV": null, "reflectance_percent": {"450 nm": 43, "550 nm": 50, "633 nm": 51, "650 nm": 51}, "permittivity_at_633_nm": {"ε1": 5.9, "ε2": 21}, "interband_ε2": {"0.5 eV": 49, "0.75 eV": 30, "1 eV": 27, "1.25 eV": 22, "1.5 eV": 20, "2 eV": 21, "3 eV": 14, "5 eV": 11}, "colour_CIELAB": {"L*": 76, "a*": 0, "b*": 6, "C*": 6}, "sunlight_absorbed_by_an_opaque_piece_percent": 48, "daylight_through_a_10_nm_film_percent": 24, "width_of_hyperbolic_range_eV": 0.0, "absorption_of_a_small_sphere_in_water_um2_per_um3": {"400 to 700 nm": 13, "700 to 1350 nm": 5.3}, "mean_interband_ε2_from_800_to_2500_nm": 28}, "ground_state": {"method": "r²SCAN", "program": "dft", "energy_above_hull_meV_per_atom": 0, "magnetic_order": "none"}, "notes_on_the_results": {"notes": ["The free electrons' plasma energy is 3.05 eV (3.3 at 29° from a, 3.0 along b and 2.8 at 57° from c). The plasmon is given for light polarised in the direction in which the crystal conducts best. That polarisation's ε₁ first rises through zero at 1.44 eV, but with an ε₂ of 19 that is too damped to count as a plasmon. The lowest zero that is sharp, or has little loss, is the plasmon at 19.32 eV.", "For light polarised in the direction in which the crystal conducts best, the ε₂ of the transitions between bands is already over 1 at 0.3 eV, the lowest energy that is looked at, so no onset is given. A clear window, in which it stays under 1 just above the plasmon, is looked for only where the plasmon lies under 5 eV.", "At 633 nm, depending on the polarisation, the reflectance runs from 47 to 54%, a contrast of 6 points by the unrounded values.", "The absorption of a small sphere of it in water has no strong, clear peak between 0.5 and 5 eV, but rises to 41 μm² per μm³ by 5 eV. The sphere's plasmon needs ε₁ near −3.5 and a small ε₂.", "From 5.38 eV to 6.39 eV, ε₁ is negative for one polarisation and positive for another, and that is the widest of several such stretches. But to count as hyperbolic it has to be larger in size than ε₂ in both, and no such range is 0.05 eV wide. Within that stretch it comes nearest at 5.96 eV, where ε is −0.53 + 9.6i at 51° from a and 0.59 + 9.7i at 24° from c."]}, "run_times": {"this_property": ["r²SCAN single point with independent-particle optics (10 atoms, 450 k-points, 157 bands, k·p interpolation between the k-points): 63 s on 16 vCPUs (AMD EPYC)."]}}